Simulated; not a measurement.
{"formula": "Sc3HfCu2", "space_group": "P4mm", "property": "plasma frequency and Fermi velocity", "method": {"name": "r²SCAN", "program": "The DFT code and BoltzTraP2 26.3.1", "known_error": "In our tests on 28 metals, its plasma frequencies missed the measured ones by 13% in the median and were mostly too high, most of all in the magnets Fe and FeSn, at 1.7 and 2.6 times the measured."}, "notes": ["BoltzTraP2 interpolated the bands from 180 irreducible k-points. The sums over the Fermi surface are at 300 K, without spin–orbit coupling. The plasma frequency is Drude's, unscreened. All electrons are taken to have one mean free path λ, which isn't calculated. Correlations that make electrons heavier are left out.", "These are the figures of the magnetic order that is given, and can change much with that order.", "The remaining notes are on the crystal's structure and ground state.", "r²SCAN can give a metal moments that are too large, or that the real one lacks, and can choose the wrong order."], "values": {"plasma_frequency_eV": 3.15, "rms_fermi_velocity_1e5_m_per_s": 2.8, "resistivity_times_mean_free_path_1e-16_ohm_m2": 15.2, "lowest_plasma_frequency_eV": 2.43, "highest_plasma_frequency_eV": 3.45, "resistivity_times_mean_free_path_along_best_axis_1e-16_ohm_m2": 13.1, "resistivity_times_mean_free_path_along_worst_axis_1e-16_ohm_m2": 22.4, "spin_polarisation_of_current_percent": 9}, "structure": {"cell": {"a": 3.21, "c": 11.241}, "sites": [["Sc", "1a", 0, 0, 0], ["Sc", "1a", 0, 0, 0.2945], ["Sc", "1b", 0.5, 0.5, 0.5068], ["Hf", "1b", 0.5, 0.5, 0.8027], ["Cu", "1a", 0, 0, 0.6563], ["Cu", "1b", 0.5, 0.5, 0.1512]], "relaxed_in": "r²SCAN", "starting_structure": "a calculated one from the Open Quantum Materials Database"}, "ground_state": {"method": "r²SCAN", "program": "dft", "energy_above_hull_meV_per_atom": 87, "magnetic_order": "ferromagnetic"}, "notes_on_the_results": {"notes": ["The plasma frequency is 3.45 eV in the ab plane and 2.43 along c, with a root mean square of 3.15.", "The resistivity times λ is 13.1 × 10⁻¹⁶ Ω m² in the ab plane and 22.4 along c, with a harmonic mean of 15.2.", "The mean plasma frequency is 2.32 eV for the majority spin and 2.13 eV for the minority spin, which add in squares. In these sums the two spins have 0.60 and 0.34 states per eV and atom, with root-mean-square velocities of 2.58 and 3.15 × 10⁵ m/s. With one relaxation time, the current's spin polarisation is 9%, in favour of the majority spin."]}, "run_times": {"this_property": ["r²SCAN single point with band energies, 3 runs (6 atoms, 1,024 k-points, spin-polarised): from 37 s (bands at 72 k-points) to 57 s (bands at 320 k-points) on 16 vCPUs (Intel Xeon), summing to 2.2 min.", "BoltzTraP2, band interpolation and Boltzmann transport, 2 runs (6 atoms, 14 bands): 5 s (72 irreducible k-points) and 5 s (180 irreducible k-points) on 4 vCPUs (Intel Xeon).", "Together these used 36 vCPU-minutes."]}}